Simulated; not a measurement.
{"formula": "Ti2Nb3Cu2", "space_group": "C2/m", "property": "electric field gradients and quadrupole couplings", "method": {"name": "r²SCAN", "program": "dft", "known_error": "In our tests on 74 crystals, none a known magnet or with a U, 83 quadrupole couplings lay typically 10% from the measured ones, but small ones can be far off, and in four salts with nearly degenerate d orbitals Fe's Mössbauer splittings were mostly 1.6 to 3 times too large."}, "notes": ["The gradients are for atoms at rest. Vzz is the tensor's principal value of largest size. A coupling is the size of eQVzz/h, for the isotope's tabulated quadrupole moment Q (Stone, IAEA, INDC(NDS)-0833, 2021). A site's number counts its element's sites in the structure's order.", "The gradients are those of the magnetic state, whose order, uneven filling of the orbitals or slight distortion can give a site a gradient or an asymmetry that the structure's symmetry forbids. Where it makes a site's atoms differ, the largest is given. An NQR line leaves out the hyperfine field of that order, which would split it.", "The remaining notes are on the crystal's structure and ground state.", "r²SCAN can give a metal moments that are too large, or that the real one lacks, and can choose the wrong order."], "caution": "Some of these results are doubtful; see the notes after them.", "structure": {"cell": {"a": 18.032, "b": 4.443, "c": 2.786, "beta": 90.7}, "sites": [["Ti", "4i", 0.1619, 0, 0.4388], ["Nb", "2a", 0, 0, 0], ["Nb", "4i", 0.4248, 0, 0.307], ["Cu", "4i", 0.2876, 0, 0.9702]], "relaxed_in": "r²SCAN", "starting_structure": "a calculated one from the Alexandria database"}, "values": {"sites": {"Ti": {"Vzz_1e21_V_per_m2": -0.21, "asymmetry": 0.39, "isotope": "49Ti", "quadrupole_coupling_size_MHz": 1.24, "highest_NQR_line_MHz": 0.262}, "Nb1": {"Vzz_1e21_V_per_m2": -4.27, "asymmetry": 0.56, "isotope": "93Nb", "quadrupole_coupling_size_MHz": 33.0, "highest_NQR_line_MHz": 5.36}, "Nb2": {"Vzz_1e21_V_per_m2": -6.48, "asymmetry": 0.2, "isotope": "93Nb", "quadrupole_coupling_size_MHz": 50.1, "highest_NQR_line_MHz": 8.32}, "Cu": {"Vzz_1e21_V_per_m2": -1.81, "asymmetry": 0.95, "Vzz_axis": "along b", "isotope": "63Cu", "quadrupole_coupling_size_MHz": 9.61, "highest_NQR_line_MHz": 5.48}}}, "ground_state": {"method": "r²SCAN", "program": "dft", "energy_above_hull_meV_per_atom": 86, "magnetic_order": "ferromagnetic", "kind_of_order_is_decided_in_this_method": false}, "notes_on_the_results": {"notes": ["By Löwdin's projections, Cu's d orbitals hold 9.65 electrons, and dxy + dx²−y² − (dxz + dyz)/2 − dz² is +0.01, with z along the axis of Vzz. These counts move charge from anions to cations, so they compare only between sites with like neighbours, and to about 0.03 electron. A positive imbalance makes Vzz more positive, but uneven p orbitals, which aren't counted, often outweigh it.", "At Ti, Nb1 and Nb2, a coarser mesh of k-points may change the gradient by up to a quarter, or by 0.04 × 10²¹ V/m² where it is small.", "Where the asymmetry is near 1, Vzz's sign and axis say little.", "The remaining notes are on the crystal's structure and ground state.", "The magnetic order is undecided, since the lowest states are too close to rank with confidence."]}, "run_times": {"this_property": ["r²SCAN single point with electric field gradients, 2 runs (7 atoms, spin-polarised): 51 s (1,664 k-points) and 96 s (3,750 k-points) on 16 vCPUs (AMD EPYC).", "r²SCAN single point (7 atoms, 960 k-points, spin-polarised): 54 s on 16 vCPUs (Intel Xeon).", "Together these used 54 vCPU-minutes."]}}